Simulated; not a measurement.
{"formula": "BaNb8O14", "space_group": "Pbam", "property": "surface energy and band edges", "of": {"face": "(1 1 0)", "terminations": ["Ba2O2, with Nb at 0.31 Å beneath it as cut", "Nb, with 2 O at 0.31 Å beneath it as cut"]}, "method": {"name": "r²SCAN on a slab, with HSE06 for the band edges that are marked so", "program": "dft", "known_error": "In our tests on ten faces, ionisation energies were on average 0.4 eV off in HSE06 and 0.8 in r²SCAN, and up to 1.1 and 1.7 too low (MgO), and seven faces' affinities 0.3 and 0.4 eV off on average, and up to 0.9 and 1.2; the surface energy is untested."}, "notes": ["The band edges given are the crystal's own.", "The surface stress is rough: in our test on one face of a metal, it went from 0.8 to 1.9 N/m with the mesh and the thickness.", "The cut breaks 12.1 Ba–O (2.78 to 2.93 Å) and 9.7 Nb–O (2.01 to 2.18 Å) bonds per nm², for the two new faces together.", "The slab's two sides differ, so its energy and stress are their means, and any pair of numbers is in the order of the terminations.", "The slab is bare and stoichiometric. A learned potential (PET-OMat) chose its cut and starting positions, from which r²SCAN relaxed it, with its middle held. A reconstruction may have been missed."], "caution": "Some of these results are doubtful; see the notes after them.", "values": {"mean_surface_energy_J_per_m2": 1.33, "ionisation_energy_eV": [2.87, 4.58], "electron_affinity_eV": [2.54, 4.25], "ionisation_energy_hse06_eV": [3.21, 4.82], "electron_affinity_hse06_eV": [2.35, 3.96], "work_function_eV": [2.65, 4.35], "mean_tensile_surface_stress_averaged_over_directions_N_per_m": -0.6, "outer_atoms_move_out_from_slab_middle_A": [{"Ba": -0.15, "O": {"least": -0.09, "greatest": 0.7}}, {"Nb": -0.47}]}, "structure": {"cell": {"a": 9.378, "b": 10.283, "c": 5.956}, "sites": [["Ba", "2a", 0, 0, 0], ["Nb", "4g", 0.119, 0.3351, 0], ["Nb", "4h", 0.1184, 0.8367, 0.5], ["Nb", "8i", 0.1238, 0.5763, 0.2311], ["O", "2b", 0, 0, 0.5], ["O", "2d", 0, 0.5, 0.5], ["O", "4g", 0.2431, 0.1553, 0], ["O", "4h", 0.2305, 0.6788, 0.5], ["O", "8i", 0.0063, 0.7534, 0.2477], ["O", "8i", 0.2435, 0.9126, 0.2508]], "relaxed_in": "r²SCAN", "starting_structure": "a calculated one from the Materials Project", "slab": {"atoms": 138, "thickness_A": 20.8, "surface_cell": {"a": 5.96, "b": 13.92, "gamma": 90.0}}}, "ground_state": {"method": "r²SCAN", "program": "dft", "energy_above_hull_meV_per_atom": 0, "magnetic_order": "none"}, "notes_on_the_results": {"notes": ["Relaxing moves O atoms by up to 1.1 Å, so the values are of a face that has rearranged, and may no longer end as it was cut.", "The slab has no gap, because its faces have states of their own or charge passes between them. Moments or a larger reconstruction could open a gap and lower the energy.", "HSE06 was run on a mesh that is coarse for a slab with no gap, so its band edges are less sure.", "Another cut of this face gives 1.32 J/m², as the mean of its two sides.", "The remaining notes are on the crystal's structure and ground state.", "In r²SCAN, a gap as narrow as this crystal's is often half the real one, or less."]}, "run_times": {"this_property": ["The learned potential PET-OMat, first guess at the structure, which DFT may not use (46 atoms): 11 s on 4 vCPUs (AMD EPYC).", "The learned potential PET-OMat, screening and relaxations of candidate slabs, 4 runs: from 2.8 min (at most 128 atoms, 1 face) to 8.4 min (at most 200 atoms, 8 faces) on 16 vCPUs, summing to 18 min.", "r²SCAN single point, 14 runs: from 23 s (46 atoms, 75 k-points) to 23 min (138 atoms, 15 k-points, cell with vacuum) on 16 vCPUs, summing to 90 min.", "r²SCAN single point, 5 runs (138 atoms, cell with vacuum): from 14 min (40 k-points) to 19 min (60 k-points) on 32 vCPUs (AMD EPYC), summing to 80 min.", "r²SCAN single point (46 atoms, 6 k-points, cell with vacuum): 87 s on 4 vCPUs (AMD EPYC).", "r²SCAN relaxation in a fixed cell, 11 runs (cell with vacuum): from 4.3 min (46 atoms, 12 k-points, 8 steps) to 2.0 h (138 atoms, 28 k-points, 9 steps) on 16 vCPUs, summing to 8.6 h.", "HSE06 single point with band energies (46 atoms, 45 k-points, bands at 1 k-point): 8.6 min on 32 vCPUs (Intel Xeon).", "HSE06 single point, 4 runs: from 6.8 min (46 atoms, 45 k-points) to 1.8 h (92 atoms, 8 k-points, cell with vacuum) on 32 vCPUs, summing to 4.5 h.", "HSE06 single point (46 atoms, 6 k-points, cell with vacuum): 9.4 min on 16 vCPUs (AMD EPYC).", "r²SCAN single point with band energies, 2 runs: 32 s (46 atoms, 45 k-points, bands at 1 k-point) and 8.0 min (92 atoms, 15 k-points, bands at 18 k-points, cell with vacuum) on 16 vCPUs.", "Together these used 364 vCPU-hours.", "These runs were for 4 cuts of its faces together."]}}